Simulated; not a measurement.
{"formula": "YAg2Au8", "space_group": "C2/m", "property": "Mössbauer parameters", "of": {"nucleus": "197Au"}, "method": {"name": "r²SCAN", "program": "dft", "known_error": "Those of linear gold(I) were 11 to 38% too small, and those of square-planar gold(III) up to 1.9 mm/s off, most of all where the measured one is near zero."}, "notes": ["Spin–orbit coupling is left out, which can move the gradients at and beside Au. In our tests it moved some heavy elements' by next to nothing, and Bi's in Bi₂Se₃ by over half."], "caution": "Some of these results are doubtful; see the notes after them.", "values": {"sites": {"Au1": {"isomer_shift_mm_per_s": null, "quadrupole_splitting_mm_per_s": 0.82, "Vzz_1e21_V_per_m2": 7.73, "asymmetry": 0.08, "Vzz_axis": "at 53° to its shortest bond (to Ag)"}, "Au2": {"isomer_shift_mm_per_s": null, "quadrupole_splitting_mm_per_s": 0.57, "Vzz_1e21_V_per_m2": 5.38, "asymmetry": 0.09, "Vzz_axis": "along its bonds to Au and Y"}, "Au3": {"isomer_shift_mm_per_s": null, "quadrupole_splitting_mm_per_s": -1.01, "Vzz_1e21_V_per_m2": -8.63, "asymmetry": 0.79, "Vzz_axis": "at 50° to its shortest bond (to Ag)"}, "Au4": {"isomer_shift_mm_per_s": null, "quadrupole_splitting_mm_per_s": -0.61, "Vzz_1e21_V_per_m2": -5.75, "asymmetry": 0.1, "Vzz_axis": "at 45° to its shortest bond (to Au)"}}}, "structure": {"cell": {"a": 15.194, "b": 4.157, "c": 6.602, "beta": 105.35}, "sites": [["Y", "2a", 0, 0, 0], ["Ag", "4i", 0.2747, 0, 0.3649], ["Au", "4i", 0.0951, 0, 0.4574], ["Au", "4i", 0.1837, 0, 0.915], ["Au", "4i", 0.3602, 0, 0.8116], ["Au", "4i", 0.4538, 0, 0.2792]], "relaxed_in": "r²SCAN", "starting_structure": "a calculated one from the Alexandria database"}, "ground_state": {"method": "r²SCAN", "program": "dft", "energy_above_hull_meV_per_atom": 19, "magnetic_order": "none"}, "notes_on_the_results": {"notes": ["The parameters are for atoms at rest. Velocities are for the γ ray of 77.3 keV. The splitting has the sign of eQVzz, for the ground level's tabulated quadrupole moment Q of +547 mb (Stone, IAEA, INDC(NDS)-0833, 2021). A site's number counts its element's sites in the structure's order.", "At Au1 the isomer shift comes out as +0.72 mm/s.", "At Au2 the isomer shift comes out as +0.81 mm/s.", "At Au2, a coarser mesh of k-points changes the quadrupole splitting by 0.03 mm/s.", "At Au3 the isomer shift comes out as +1.63 mm/s.", "At Au4 the isomer shift comes out as +1.60 mm/s.", "By Löwdin's projections in the DFT code, Au1's d orbitals hold 9.76 electrons, and dxy + dx²−y² − (dxz + dyz)/2 − dz² is +0.03, with z along the axis of Vzz; Au3's d orbitals hold 9.72 electrons, and dxy + dx²−y² − (dxz + dyz)/2 − dz² is −0.01, with z along the axis of Vzz; Au4's d orbitals hold 9.71 electrons, and dxy + dx²−y² − (dxz + dyz)/2 − dz² is −0.02, with z along the axis of Vzz. These counts move charge from anions to cations, so they compare only between sites with like neighbours, and to about 0.03 electron. A positive imbalance makes Vzz more positive, but uneven p orbitals, which aren't counted, often outweigh it.", "The isomer shift is against a source in Pt, from the density at the nucleus by a straight line that is fitted to the measured shifts of 12 sites. It misses those by nearly a fifth of their range, so the shift isn't given as a value."]}, "run_times": {"this_property": ["r²SCAN single point with electric field gradients (11 atoms, 1,024 k-points): 77 s on 16 vCPUs (Intel Xeon).", "r²SCAN single point with electric field gradients on a coarser k-mesh as a check (11 atoms, 450 k-points): 76 s on 4 vCPUs (Intel Xeon).", "r²SCAN single point (11 atoms, 450 k-points): 18 s on 16 vCPUs (AMD EPYC).", "Together these used 30 vCPU-minutes."]}}